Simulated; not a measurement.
{"formula": "HgMnS2", "space_group": "R-3m", "property": "phonon spectrum", "method": {"name": "harmonic phonons by finite displacements in r²SCAN", "program": "Our DFT code for the forces and phonopy 4.13 for the interpolation, with our own scripts for the force constants and sums", "known_error": "In our tests of r²SCAN, 11 of 136 crystals with a measured structure had an imaginary mode, and in 7 crystals whose lowest mode was at 20i to 73i cm⁻¹, VASP's lay within 9 cm⁻¹ of it."}, "notes": ["The force constants are from frozen waves at 4 distinct wavevectors, on a superlattice that is at least 6 Å across. The softest waves were calculated again with more k-points.", "The zone's boundary is listed only where a wave doubles the cell.", "The dispersion's lines are in the reciprocal axes of the conventional cell, and run from Γ up to the wave that doubles the primitive cell. A point with * is interpolated, which is least sure for the lowest branches, and can make a real mode imaginary. On a superlattice under 10 Å across, a low mode with * can be off by half or more, as one was in our test of HfVGe. Without the LO–TO splitting, its longitudinal modes may be too low at ζ = 0, and any interpolated point is less sure.", "A negative frequency is an imaginary one.", "Wavevectors q are in the reciprocal axes of the conventional cell.", "The values leave out spin–orbit coupling.", "The remaining notes are on the crystal's structure and ground state.", "r²SCAN can choose the wrong magnetic order, or give one to a crystal that really has none."], "caution": "Some of these results are doubtful; see the notes after them.", "values": {"has_imaginary_modes": true, "most_imaginary_frequency_cm-1": -17, "most_imaginary_at": "q = (0, 1/2, 1)", "highest_frequency_cm-1": 378, "optical_frequencies_at_gamma_cm-1": [-13, -13, 55, 251, 251, 298, 298, 308, 377], "frequencies_at_zone_boundary_cm-1": {"q = (0, 1/2, 1)": [-17, 33, 41, 144, 147, 216, 242, 246, 278, 288, 320, 354], "q = (1/2, 0, 1/2)": [-17, 34, 41, 143, 146, 216, 241, 251, 278, 288, 321, 354], "q = (0, 0, 3/2)": [-9, -9, -7, -7, 33, 46, 251, 251, 298, 298, 310, 378]}, "dispersion_cm-1": {"(ζ, 0, 0)": {"ζ = 0": [-13, -13, 0, 0, 0, 55, 251, 251, 298, 298, 308, 377], "ζ = 3/8*": [-16, 33, 37, 124, 135, 200, 242, 264, 282, 284, 322, 352], "ζ = 3/4*": [-13, 28, 33, 85, 103, 159, 245, 269, 283, 290, 327, 353], "ζ = 9/8*": [-9, 14, 29, 55, 57, 87, 249, 258, 290, 296, 318, 370], "ζ = 3/2": [-17, 33, 41, 144, 147, 216, 242, 246, 278, 288, 320, 354]}, "(ζ, ζ, 0)": {"ζ = 0": [-13, -13, 0, 0, 0, 55, 251, 251, 298, 298, 308, 377], "ζ = 1/6*": [-9, 30, 32, 98, 127, 167, 248, 263, 276, 298, 331, 344], "ζ = 1/4*": [14, 34, 34, 135, 179, 195, 246, 249, 271, 310, 327, 332], "ζ = 1/3*": [28, 28, 34, 151, 197, 199, 250, 251, 258, 317, 323, 324], "ζ = 1/2": [-17, 33, 41, 144, 147, 216, 242, 246, 278, 288, 320, 354]}, "(0, 0, ζ)": {"ζ = 0": [-13, -13, 0, 0, 0, 55, 251, 251, 298, 298, 308, 377], "ζ = 3/8*": [-13, -13, -2, -2, 11, 54, 251, 251, 298, 298, 308, 377], "ζ = 3/4*": [-12, -12, -4, -4, 21, 52, 251, 251, 298, 298, 309, 378], "ζ = 9/8*": [-10, -10, -6, -6, 29, 48, 251, 251, 298, 298, 310, 378], "ζ = 3/2": [-9, -9, -7, -7, 33, 46, 251, 251, 298, 298, 310, 378]}}, "density_of_states": {"bin_width_cm-1": 20, "percent_of_modes": [3, 16, 1, 2, 2, 3, 4, 5, 2, 3, 3, 0, 13, 9, 8, 5, 8, 5, 1], "percent_imaginary": 6.3}, "mean_frequency_cm-1": null, "zero_point_energy_meV_per_atom": null, "vibrational_entropy_J_per_K_mol_atoms": null, "isochoric_heat_capacity_J_per_K_mol_atoms": null}, "structure": {"cell": {"a": 3.362, "c": 27.114}, "sites": [["Hg", "3a", 0, 0, 0], ["Mn", "3b", 0, 0, 0.5], ["S", "6c", 0, 0, 0.1181]], "relaxed_in": "r²SCAN", "starting_structure": "a calculated one from the Alexandria database"}, "ground_state": {"method": "r²SCAN", "program": "our DFT code", "energy_above_hull_meV_per_atom": 102, "magnetic_order": "antiferromagnetic"}, "notes_on_the_results": {"notes": ["With so small a gap the electrons are smeared by 0.15 eV, as a metal's are, which can put some of them across it.", "The band gap in r²SCAN is too small for Born charges, so the LO–TO splitting is left out near Γ, and the top of each band of modes may be too low. So may the highest frequency, and any gap between the bands may be too wide or not be real.", "There are imaginary modes at 4 of the 4 wavevectors that were calculated. The lowest calculated mode is 17i cm⁻¹ at q = (0, 1/2, 1). It has 100% of its kinetic energy on Hg, and moves the atoms mostly perpendicular to c. Hg moves furthest. So the crystal would probably distort at 0 K, unless zero-point motion prevents it. Heat can make such a structure stable, which harmonic phonons can't show.", "The sums over the modes don't count as values, since they need every mode to be real. With every imaginary mode, which is 6.3% of all, taken as a real one of the same size, the sums over the zone give a mean frequency of 187 cm⁻¹, a zero-point energy of 34.8 meV per atom, and at 298 K an entropy of 38.8 and a heat capacity of 22.8 J/(K·mol of atoms). The lowest gap in the spectrum runs from 216 to 241 cm⁻¹.", "The forces are those of its calculated antiferromagnetic order at 0 K.", "The remaining notes are on the crystal's structure and ground state.", "Another structure of this formula, one from the Materials Project in space group R3m, lies 66 meV per atom below the crystal.", "Calculated moments can open a gap as narrow as this crystal's in one that is really a metal, as r²SCAN's do in TaSe₂, though a real gap may also be wider."]}, "run_times": {"this_property": ["Our DFT code, r²SCAN single point, 28 runs (spin-polarised): from 90 s (8 atoms, 972 k-points) to 14 min (16 atoms, 486 k-points) on 16 vCPUs (Intel Xeon), summing to 2.6 h.", "Our DFT code, r²SCAN single point, 10 runs (16 atoms, 1,350 k-points, spin-polarised): 3.5 to 12 min each on 32 vCPUs, summing to 75 min.", "phonopy, phonon spectrum and thermal properties from given force constants (4 atoms): 2 s on 4 vCPUs (Intel Xeon).", "phonopy, phonon density of states from given force constants (4 atoms): 1 s on 4 vCPUs (Intel Xeon).", "phonopy, phonon dispersion from given force constants (4 atoms): 1 s on 4 vCPUs (Intel Xeon).", "Together these used 82 vCPU-hours."]}}